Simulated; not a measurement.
{"material": "amorphous Al₀.₉Si₀.₁O₁.₅₅ on SiGe", "family": "amorphous insulators on silicon, germanium and other cubic channels", "design": {"channel": "SiGe", "host": "Al", "guest": "Si", "share": 0.1, "nitrogen": 0}, "what": "one periodic stack of amorphous Al₀.₉Si₀.₁O₁.₅₅ and SiGe(001), with two interfaces", "formula": "Al50Ge44O103Si50", "method": "A stack is periodic, with two abrupt interfaces on SiGe(001), and has no native oxide, interlayer, hydrogen or fixed charge. The insulator has just enough extra anions to take the electrons of the faces' cut bonds. The channel is an unstrained, ordered cell of eight atoms, and not a random alloy. The insulator was melted and quenched between the faces by the learned potential PET-MAD, with every mass set to 25 u, under restraints that keep the channel whole, its back bonds free of anions, the anions apart and the film unpolarised. Then r²SCAN relaxed it for up to about eight steps at one k-point, with the channel's inner planes held, and lined up the two sides by the potentials at their atoms. The insulator's edges are medians over 6 cells of the glass alone, which PET-MAD quenched and r²SCAN relaxed. They are from PBE0 with 1/ε∞ of exact exchange, in one snapshot of PET-MAD's zero-point and 300 K vibrations. The channel's edges are HSE06's at r²SCAN's lattice, with the valence edge raised as spin–orbit coupling raises r²SCAN's. The code is our DFT code, but for the channel's lattice and spin–orbit shift and the glass's ε∞, which are VASP's.", "check_against_measurements": {"summary": "This method failed its check, against internal photoemission from one group on 12 channels and photoemission from seven groups on silicon. Between channels, a change in the insulator's conduction edge over the channel's valence edge was 0.68 eV off (root mean square), where 0.5 was allowed and predicting no change gives 0.70. A change of insulator was 0.69 eV off for electrons, against 0.64, and 0.87 for holes, against 0.92. Without silica, both were about twice as far off as predicting no change. Against internal photoemission, the conduction edges of insulators other than silica lay 0.5 eV too low on silicon, on average, and 0.5 eV too high on germanium. Barriers for holes were 0.7 eV too high on average, and Al₂O₃'s and HfO₂'s on silicon 0.9 to 2.3 eV too high. Nine of the alloy channels weren't compared, SiGe among them. The channel's gap, which the barrier for electrons subtracts, is unchecked, as are the density, the permittivity and the bonds.", "properties": {}}, "caveats": ["The potential feels no long-range field, and it sets where the ions near the interface end up, and so the interface's dipole. Melting eight pairs again in r²SCAN moved their mean barriers by up to 0.7 eV, and the standard errors leave that out.", "A stack has a gap if r²SCAN gives it over 0.3 eV at its one k-point. The others are averaged in, and the mean is unsound if they are the majority.", "By our own rule, a cell is partly crystallised if its cations' strongest Bragg peak is over half a perfect crystal's. Glassy ones have 0.15 to 0.4 of it, and some lie between.", "The hybrid's gaps of these glasses can miss those of real films by about 2 eV either way. Silica's is 9.9 eV against a measured 8.9 (Afanas'ev and Stesmans, 2000)."], "this_stack": {"electron_barrier_ev": 2.004, "hole_barrier_ev": 4.617, "r2scan_gap_at_one_k_point_ev": 0.563}, "mean_of_all_stacks": {"electron_barrier_ev": 2.174, "hole_barrier_ev": 4.445, "percent_with_a_gap": 80.0}, "partly_crystallised": false, "strongest_bragg_peak_of_the_cations": 0.258, "mean_atom_of_the_channel_faces": {"bonds_to_insulator_anions": 1.938, "bonds_to_insulator_cations": 0.0, "bonds_along_the_face": 0.0, "share_with_under_four_bonds": 0.062}, "largest_force_left_ev_angstrom": 0.041, "quench_ps": 13.8, "structure_from_learned_potential": {"lattice_angstrom": [[11.106, 0.0, 0.0], [0.0, 11.106, 0.0], [0.0, 0.0, 32.661]], "sites_fractional": [["Si", 0.0051, 0.0003, 0.4169], ["Ge", 0.2122, 0.2113, 0.4356], ["Si", 0.0081, 0.5183, 0.4272], ["Ge", 0.2157, 0.7288, 0.4262], ["Si", 0.539, 0.9938, 0.4292], ["Ge", 0.7284, 0.2217, 0.4233], ["Si", 0.5223, 0.4922, 0.4301], ["Ge", 0.8022, 0.795, 0.425], ["Si", 0.1154, 0.3687, 0.3871], ["Ge", 0.3783, 0.1101, 0.3906], ["Si", 0.1228, 0.8694, 0.3781], ["Ge", 0.3812, 0.6151, 0.3893], ["Si", 0.6163, 0.3663, 0.3815], ["Ge", 0.8782, 0.1268, 0.3788], ["Si", 0.6353, 0.8721, 0.3813], ["Ge", 0.8834, 0.6292, 0.382], ["Si", 0.0035, 0.2537, 0.3399], ["Ge", 0.2524, 0.0006, 0.341], ["Si", 0.0016, 0.7471, 0.3376], ["Ge", 0.246, 0.4966, 0.3441], ["Si", 0.4937, 0.2403, 0.3419], ["Ge", 0.7477, 0.0013, 0.3383], ["Si", 0.5024, 0.7447, 0.3431], ["Ge", 0.7459, 0.4998, 0.3419], ["Si", 0.1223, 0.125, 0.2975], ["Ge", 0.3778, 0.375, 0.2975], ["Si", 0.1223, 0.625, 0.2975], ["Ge", 0.3778, 0.875, 0.2975], ["Si", 0.6223, 0.125, 0.2975], ["Ge", 0.8778, 0.375, 0.2975], ["Si", 0.6223, 0.625, 0.2975], ["Ge", 0.8778, 0.875, 0.2975], ["Si", 0.0027, 0.0, 0.255], ["Ge", 0.2472, 0.25, 0.255], ["Si", 0.0027, 0.5, 0.255], ["Ge", 0.2472, 0.75, 0.255], ["Si", 0.5027, 0.0, 0.255], ["Ge", 0.7472, 0.25, 0.255], ["Si", 0.5027, 0.5, 0.255], ["Ge", 0.7472, 0.75, 0.255], ["Si", 0.1223, 0.375, 0.2125], ["Ge", 0.3778, 0.125, 0.2125], ["Si", 0.1223, 0.875, 0.2125], ["Ge", 0.3778, 0.625, 0.2125], ["Si", 0.6223, 0.375, 0.2125], ["Ge", 0.8778, 0.125, 0.2125], ["Si", 0.6223, 0.875, 0.2125], ["Ge", 0.8778, 0.625, 0.2125], ["Si", 0.0027, 0.25, 0.17], ["Ge", 0.2472, 0.0, 0.17], ["Si", 0.0027, 0.75, 0.17], ["Ge", 0.2472, 0.5, 0.17], ["Si", 0.5027, 0.25, 0.17], ["Ge", 0.7472, 0.0, 0.17], ["Si", 0.5027, 0.75, 0.17], ["Ge", 0.7472, 0.5, 0.17], ["Si", 0.1223, 0.125, 0.1275], ["Ge", 0.3778, 0.375, 0.1275], ["Si", 0.1223, 0.625, 0.1275], ["Ge", 0.3778, 0.875, 0.1275], ["Si", 0.6223, 0.125, 0.1275], ["Ge", 0.8778, 0.375, 0.1275], ["Si", 0.6223, 0.625, 0.1275], ["Ge", 0.8778, 0.875, 0.1275], ["Si", 0.0043, 0.9979, 0.0851], ["Ge", 0.2554, 0.2464, 0.0842], ["Si", 0.0065, 0.4994, 0.0882], ["Ge", 0.2576, 0.7454, 0.0849], ["Si", 0.5026, 0.0048, 0.0835], ["Ge", 0.7526, 0.2452, 0.0849], ["Si", 0.5101, 0.4982, 0.0827], ["Ge", 0.7486, 0.7496, 0.0833], ["Si", 0.131, 0.3815, 0.047], ["Ge", 0.3925, 0.14, 0.0375], ["Si", 0.1325, 0.877, 0.0455], ["Ge", 0.4021, 0.6373, 0.0394], ["Si", 0.6393, 0.3749, 0.0411], ["Ge", 0.8873, 0.1249, 0.0418], ["Si", 0.6284, 0.8848, 0.0413], ["Ge", 0.8911, 0.6234, 0.0456], ["Si", 0.0013, 0.2711, 0.006], ["Ge", 0.2621, 0.9948, 0.0009], ["Si", 0.0342, 0.7316, 0.0071], ["Ge", 0.2438, 0.5261, 0.005], ["Si", 0.5449, 0.2454, 0.9944], ["Ge", 0.7421, 0.0201, 0.9961], ["Si", 0.491, 0.7988, 0.9952], ["Ge", 0.7954, 0.4791, 0.0002], ["Al", 0.0494, 0.4731, 0.8601], ["O", 0.1039, 0.1444, 0.8872], ["O", 0.7232, 0.1076, 0.8154], ["O", 0.9278, 0.66, 0.7548], ["Al", 0.5544, 0.6988, 0.7224], ["O", 0.5102, 0.4584, 0.5601], ["O", 0.9531, 0.8064, 0.5782], ["O", 0.6023, 0.2091, 0.6898], ["Al", 0.9069, 0.4259, 0.5847], ["Si", 0.2476, 0.7818, 0.5219], ["O", 0.2912, 0.1271, 0.8355], ["O", 0.4508, 0.463, 0.881], ["O", 0.911, 0.9107, 0.44], ["O", 0.0261, 0.1516, 0.6826], ["O", 0.8431, 0.9082, 0.7634], ["Al", 0.3317, 0.1642, 0.6155], ["Al", 0.4626, 0.6958, 0.6281], ["Al", 0.1776, 0.1762, 0.9324], ["Al", 0.3849, 0.4481, 0.5936], ["Al", 0.7841, 0.2254, 0.7828], ["O", 0.2263, 0.806, 0.4742], ["Al", 0.0987, 0.7782, 0.6682], ["Al", 0.9146, 0.4743, 0.777], ["O", 0.0023, 0.5659, 0.5848], ["O", 0.0867, 0.2119, 0.973], ["O", 0.5194, 0.1932, 0.8585], ["Al", 0.8409, 0.3862, 0.4975], ["O", 0.2885, 0.5117, 0.9507], ["Al", 0.8765, 0.1256, 0.6987], ["O", 0.7891, 0.538, 0.9515], ["O", 0.545, 0.5524, 0.7458], ["Al", 0.176, 0.5983, 0.5879], ["O", 0.9199, 0.3509, 0.5402], ["O", 0.883, 0.1351, 0.7532], ["O", 0.2963, 0.0559, 0.6554], ["Al", 0.518, 0.777, 0.8145], ["Al", 0.5409, 0.832, 0.514], ["O", 0.8371, 0.2727, 0.6873], ["Si", 0.0114, 0.8922, 0.8546], ["Al", 0.7177, 0.5382, 0.6417], ["O", 0.0744, 0.6188, 0.6881], ["O", 0.3093, 0.9667, 0.7659], ["O", 0.8483, 0.6534, 0.6364], ["Al", 0.5103, 0.3476, 0.8449], ["O", 0.776, 0.2711, 0.4704], ["Al", 0.8889, 0.5839, 0.9135], ["O", 0.9001, 0.3607, 0.9885], ["O", 0.1849, 0.7226, 0.7718], ["O", 0.2756, 0.611, 0.8761], ["O", 0.2062, 0.8932, 0.5547], ["O", 0.603, 0.6295, 0.615], ["O", 0.7911, 0.948, 0.9497], ["O", 0.6986, 0.473, 0.5118], ["O", 0.3528, 0.5951, 0.6106], ["O", 0.6165, 0.412, 0.6588], ["Al", 0.7068, 0.3559, 0.6995], ["Al", 0.2027, 0.0197, 0.8037], ["Al", 0.9901, 0.3275, 0.6831], ["O", 0.7552, 0.4578, 0.5967], ["O", 0.4847, 0.7875, 0.7605], ["O", 0.4701, 0.392, 0.795], ["Si", 0.1536, 0.205, 0.8463], ["O", 0.0917, 0.1413, 0.8055], ["Al", 0.9101, 0.6338, 0.6911], ["O", 0.9453, 0.8024, 0.6893], ["Al", 0.9654, 0.0275, 0.783], ["O", 0.6078, 0.9855, 0.883], ["O", 0.682, 0.7981, 0.807], ["O", 0.6289, 0.1034, 0.4399], ["Al", 0.5615, 0.2714, 0.6402], ["O", 0.4848, 0.9431, 0.8159], ["O", 0.9236, 0.9868, 0.8325], ["O", 0.1744, 0.1964, 0.6143], ["O", 0.1425, 0.3486, 0.8497], ["O", 0.2136, 0.7837, 0.9285], ["Al", 0.5189, 0.8666, 0.903], ["O", 0.2726, 0.5002, 0.7421], ["Si", 0.8976, 0.6764, 0.5876], ["Al", 0.3638, 0.9077, 0.6679], ["O", 0.4971, 0.7312, 0.8699], ["Al", 0.1345, 0.0808, 0.6506], ["O", 0.1598, 0.9274, 0.8513], ["O", 0.1276, 0.6322, 0.9861], ["O", 0.4949, 0.3384, 0.9608], ["O", 0.7917, 0.5138, 0.6921], ["O", 0.6326, 0.1346, 0.9793], ["O", 0.7697, 0.0081, 0.6886], ["O", 0.8902, 0.4676, 0.8755], ["Al", 0.6709, 0.1241, 0.8684], ["O", 0.957, 0.8002, 0.9732], ["O", 0.3899, 0.8054, 0.5321], ["O", 0.3807, 0.0837, 0.5738], ["O", 0.9934, 0.7624, 0.8339], ["O", 0.4765, 0.9704, 0.7001], ["O", 0.5176, 0.904, 0.467], ["O", 0.092, 0.9491, 0.7667], ["Al", 0.6918, 0.6254, 0.4877], ["Al", 0.1377, 0.3477, 0.6221], ["Al", 0.0504, 0.6825, 0.7925], ["O", 0.98, 0.3581, 0.6276], ["Al", 0.5574, 0.3756, 0.5147], ["O", 0.7637, 0.2335, 0.8864], ["O", 0.4072, 0.3065, 0.6228], ["O", 0.7625, 0.5501, 0.7853], ["Al", 0.7962, 0.3567, 0.8571], ["O", 0.2187, 0.4375, 0.5885], ["O", 0.5574, 0.2268, 0.5267], ["Al", 0.2068, 0.8544, 0.747], ["O", 0.3825, 0.9509, 0.8921], ["O", 0.4032, 0.85, 0.6181], ["Al", 0.1451, 0.4921, 0.7131], ["O", 0.6246, 0.5905, 0.4405], ["O", 0.0974, 0.0896, 0.4409], ["O", 0.5473, 0.9516, 0.5508], ["O", 0.8378, 0.7327, 0.908], ["O", 0.2201, 0.026, 0.9478], ["Al", 0.229, 0.9181, 0.9049], ["O", 0.0827, 0.9406, 0.6362], ["O", 0.3728, 0.8814, 0.9943], ["O", 0.4325, 0.6186, 0.8133], ["O", 0.5922, 0.1495, 0.61], ["O", 0.2937, 0.2697, 0.9197], ["O", 0.6954, 0.3308, 0.7537], ["Al", 0.1949, 0.6324, 0.923], ["O", 0.4793, 0.4177, 0.4698], ["Al", 0.8189, 0.8687, 0.7111], ["O", 0.7134, 0.748, 0.7231], ["O", 0.1994, 0.6579, 0.5394], ["O", 0.2297, 0.8432, 0.6938], ["O", 0.0562, 0.5693, 0.9057], ["O", 0.6561, 0.4013, 0.8359], ["Al", 0.6313, 0.4538, 0.7825], ["O", 0.9984, 0.4223, 0.7312], ["Al", 0.3879, 0.9245, 0.5699], ["O", 0.9217, 0.4788, 0.4638], ["Al", 0.0935, 0.856, 0.5908], ["Al", 0.6514, 0.5659, 0.5643], ["O", 0.1498, 0.3745, 0.6758], ["O", 0.5887, 0.6828, 0.5241], ["O", 0.0313, 0.5322, 0.8101], ["Al", 0.713, 0.9572, 0.7934], ["O", 0.1483, 0.729, 0.6194], ["O", 0.4687, 0.7283, 0.6801], ["Al", 0.4343, 0.0547, 0.8538], ["Al", 0.3794, 0.3919, 0.9291], ["Al", 0.612, 0.0568, 0.7008], ["O", 0.1135, 0.6113, 0.4414], ["O", 0.5421, 0.7935, 0.9494], ["Si", 0.4111, 0.6041, 0.8628], ["Al", 0.4668, 0.9472, 0.7578], ["O", 0.6166, 0.0132, 0.7537], ["O", 0.7718, 0.7528, 0.4749], ["Si", 0.8864, 0.8473, 0.9327], ["O", 0.7913, 0.6485, 0.5564], ["Al", 0.7809, 0.707, 0.774], ["Al", 0.3999, 0.5153, 0.7697], ["O", 0.991, 0.906, 0.9037], ["O", 0.8726, 0.3355, 0.8077], ["Al", 0.544, 0.1117, 0.5607]]}, "structure_after_r2scan": {"lattice_angstrom": [[11.106, 0.0, 0.0], [0.0, 11.106, 0.0], [0.0, 0.0, 32.661]], "sites_fractional": [["Si", 0.9998, 0.9969, 0.4173], ["Ge", 0.2022, 0.2043, 0.447], ["Si", 0.0057, 0.5106, 0.4271], ["Ge", 0.2069, 0.7282, 0.4259], ["Si", 0.5315, 0.9926, 0.4284], ["Ge", 0.721, 0.2227, 0.423], ["Si", 0.5143, 0.4931, 0.4289], ["Ge", 0.7981, 0.7891, 0.4257], ["Si", 0.1217, 0.3605, 0.3873], ["Ge", 0.3672, 0.119, 0.3904], ["Si", 0.1195, 0.8693, 0.3779], ["Ge", 0.374, 0.6164, 0.3895], ["Si", 0.6114, 0.3661, 0.3813], ["Ge", 0.8749, 0.1282, 0.38], ["Si", 0.6316, 0.8685, 0.3806], ["Ge", 0.879, 0.6235, 0.3808], ["Si", 0.0025, 0.2529, 0.3404], ["Ge", 0.2513, 0.9998, 0.3412], ["Si", 0.9993, 0.7457, 0.3379], ["Ge", 0.2423, 0.495, 0.3438], ["Si", 0.4917, 0.2383, 0.3418], ["Ge", 0.7468, 0.0001, 0.3389], ["Si", 0.4985, 0.7428, 0.3429], ["Ge", 0.7424, 0.4958, 0.3413], ["Si", 0.1223, 0.125, 0.2975], ["Ge", 0.3778, 0.375, 0.2975], ["Si", 0.1223, 0.625, 0.2975], ["Ge", 0.3778, 0.875, 0.2975], ["Si", 0.6223, 0.125, 0.2975], ["Ge", 0.8778, 0.375, 0.2975], ["Si", 0.6223, 0.625, 0.2975], ["Ge", 0.8778, 0.875, 0.2975], ["Si", 0.0027, 0.0, 0.255], ["Ge", 0.2472, 0.25, 0.255], ["Si", 0.0027, 0.5, 0.255], ["Ge", 0.2472, 0.75, 0.255], ["Si", 0.5027, 0.0, 0.255], ["Ge", 0.7472, 0.25, 0.255], ["Si", 0.5027, 0.5, 0.255], ["Ge", 0.7472, 0.75, 0.255], ["Si", 0.1223, 0.375, 0.2125], ["Ge", 0.3778, 0.125, 0.2125], ["Si", 0.1223, 0.875, 0.2125], ["Ge", 0.3778, 0.625, 0.2125], ["Si", 0.6223, 0.375, 0.2125], ["Ge", 0.8778, 0.125, 0.2125], ["Si", 0.6223, 0.875, 0.2125], ["Ge", 0.8778, 0.625, 0.2125], ["Si", 0.0027, 0.25, 0.17], ["Ge", 0.2472, 0.0, 0.17], ["Si", 0.0027, 0.75, 0.17], ["Ge", 0.2472, 0.5, 0.17], ["Si", 0.5027, 0.25, 0.17], ["Ge", 0.7472, 0.0, 0.17], ["Si", 0.5027, 0.75, 0.17], ["Ge", 0.7472, 0.5, 0.17], ["Si", 0.1223, 0.125, 0.1275], ["Ge", 0.3778, 0.375, 0.1275], ["Si", 0.1223, 0.625, 0.1275], ["Ge", 0.3778, 0.875, 0.1275], ["Si", 0.6223, 0.125, 0.1275], ["Ge", 0.8778, 0.375, 0.1275], ["Si", 0.6223, 0.625, 0.1275], ["Ge", 0.8778, 0.875, 0.1275], ["Si", 0.9994, 0.0008, 0.085], ["Ge", 0.2503, 0.2506, 0.0846], ["Si", 0.0008, 0.504, 0.0884], ["Ge", 0.2538, 0.7477, 0.0849], ["Si", 0.4978, 0.0071, 0.0834], ["Ge", 0.7495, 0.2474, 0.0848], ["Si", 0.5047, 0.5014, 0.0828], ["Ge", 0.744, 0.7534, 0.0838], ["Si", 0.1214, 0.3827, 0.0474], ["Ge", 0.3818, 0.1405, 0.0372], ["Si", 0.1242, 0.8757, 0.0456], ["Ge", 0.3927, 0.6371, 0.0377], ["Si", 0.6297, 0.3752, 0.0416], ["Ge", 0.8813, 0.1261, 0.0403], ["Si", 0.6202, 0.8849, 0.0406], ["Ge", 0.8809, 0.6247, 0.0455], ["Si", 0.9908, 0.2781, 0.0054], ["Ge", 0.2526, 0.9926, 0.0019], ["Si", 0.0225, 0.7336, 0.0071], ["Ge", 0.2299, 0.5268, 0.0054], ["Si", 0.5322, 0.2472, 0.9952], ["Ge", 0.729, 0.0245, 0.9962], ["Si", 0.4802, 0.7998, 0.995], ["Ge", 0.7817, 0.4792, 0.0011], ["Al", 0.0216, 0.4722, 0.861], ["O", 0.0903, 0.1349, 0.8885], ["O", 0.6966, 0.1057, 0.816], ["O", 0.9, 0.6577, 0.7549], ["Al", 0.5266, 0.6987, 0.7227], ["O", 0.4878, 0.4585, 0.5591], ["O", 0.9298, 0.8048, 0.5786], ["O", 0.5758, 0.2078, 0.6903], ["Al", 0.8828, 0.4247, 0.5854], ["Si", 0.2254, 0.7797, 0.5222], ["O", 0.2663, 0.1272, 0.8345], ["O", 0.4258, 0.4644, 0.8812], ["O", 0.905, 0.905, 0.4389], ["O", 1.0, 0.1495, 0.6832], ["O", 0.8145, 0.905, 0.7641], ["Al", 0.3068, 0.1616, 0.6161], ["Al", 0.4377, 0.695, 0.6279], ["Al", 0.1655, 0.1758, 0.9328], ["Al", 0.3614, 0.4469, 0.593], ["Al", 0.756, 0.2246, 0.7836], ["O", 0.2072, 0.8051, 0.4743], ["Al", 0.072, 0.776, 0.6685], ["Al", 0.8863, 0.4733, 0.7776], ["O", 0.9775, 0.565, 0.5855], ["O", 0.0765, 0.2286, 0.9708], ["O", 0.4932, 0.1935, 0.8578], ["Al", 0.8263, 0.3874, 0.4972], ["O", 0.2691, 0.5085, 0.9506], ["Al", 0.85, 0.1245, 0.6995], ["O", 0.7654, 0.5386, 0.9525], ["O", 0.5171, 0.5524, 0.746], ["Al", 0.1514, 0.5964, 0.5882], ["O", 0.9006, 0.3522, 0.5408], ["O", 0.8553, 0.134, 0.7541], ["O", 0.2713, 0.0516, 0.6552], ["Al", 0.4885, 0.7771, 0.8149], ["Al", 0.5178, 0.8332, 0.5141], ["O", 0.8114, 0.2718, 0.688], ["Si", 0.988, 0.8894, 0.8544], ["Al", 0.6923, 0.537, 0.6419], ["O", 0.047, 0.6173, 0.6884], ["O", 0.2812, 0.9661, 0.7652], ["O", 0.8228, 0.6521, 0.6369], ["Al", 0.4824, 0.3478, 0.8451], ["O", 0.759, 0.2717, 0.4711], ["Al", 0.8642, 0.5845, 0.9144], ["O", 0.8883, 0.3651, 0.9873], ["O", 0.1551, 0.7223, 0.7715], ["O", 0.2455, 0.6068, 0.8759], ["O", 0.1835, 0.8907, 0.555], ["O", 0.5783, 0.6289, 0.6148], ["O", 0.7776, 0.9538, 0.9492], ["O", 0.6813, 0.4735, 0.5117], ["O", 0.3297, 0.5939, 0.6099], ["O", 0.5917, 0.4103, 0.6588], ["Al", 0.6811, 0.3552, 0.7], ["Al", 0.1768, 0.0188, 0.8035], ["Al", 0.9643, 0.3259, 0.6838], ["O", 0.7309, 0.4573, 0.5968], ["O", 0.4565, 0.7869, 0.7606], ["O", 0.4426, 0.3921, 0.7952], ["Si", 0.1301, 0.2015, 0.8473], ["O", 0.0642, 0.1394, 0.8068], ["Al", 0.8834, 0.6327, 0.6923], ["O", 0.9181, 0.8013, 0.6897], ["Al", 0.9392, 0.0286, 0.7843], ["O", 0.5753, 0.9878, 0.8834], ["O", 0.6528, 0.7969, 0.8075], ["O", 0.623, 0.101, 0.4376], ["Al", 0.5345, 0.2699, 0.6412], ["O", 0.4551, 0.9422, 0.8161], ["O", 0.8979, 0.9843, 0.8335], ["O", 0.1497, 0.1948, 0.6154], ["O", 0.1108, 0.3443, 0.8514], ["O", 0.1906, 0.7819, 0.9276], ["Al", 0.4892, 0.8668, 0.9043], ["O", 0.2458, 0.4989, 0.7422], ["Si", 0.8732, 0.6757, 0.5884], ["Al", 0.3392, 0.9028, 0.6683], ["O", 0.4652, 0.7325, 0.8703], ["Al", 0.1095, 0.0784, 0.6514], ["O", 0.1355, 0.9238, 0.8498], ["O", 0.1134, 0.6326, 0.9852], ["O", 0.4774, 0.3376, 0.9612], ["O", 0.7648, 0.5132, 0.6923], ["O", 0.6211, 0.1388, 0.9787], ["O", 0.7424, 0.0073, 0.6895], ["O", 0.8615, 0.471, 0.8753], ["Al", 0.6431, 0.1246, 0.869], ["O", 0.9421, 0.8033, 0.974], ["O", 0.368, 0.8041, 0.532], ["O", 0.354, 0.083, 0.5735], ["O", 0.965, 0.7603, 0.8338], ["O", 0.4502, 0.9686, 0.7005], ["O", 0.5063, 0.9037, 0.4663], ["O", 0.0639, 0.951, 0.7659], ["Al", 0.6773, 0.6267, 0.4882], ["Al", 0.113, 0.3461, 0.6229], ["Al", 0.0224, 0.6801, 0.7928], ["O", 0.9548, 0.3559, 0.6281], ["Al", 0.5398, 0.3746, 0.5141], ["O", 0.7371, 0.2339, 0.8863], ["O", 0.3814, 0.3058, 0.6227], ["O", 0.7347, 0.5498, 0.7854], ["Al", 0.7682, 0.3585, 0.8578], ["O", 0.194, 0.436, 0.5891], ["O", 0.5334, 0.2259, 0.5264], ["Al", 0.1778, 0.8542, 0.7469], ["O", 0.3529, 0.9509, 0.8925], ["O", 0.379, 0.8486, 0.6179], ["Al", 0.1174, 0.4912, 0.7138], ["O", 0.6157, 0.5918, 0.4401], ["O", 0.0891, 0.0817, 0.4439], ["O", 0.5226, 0.9525, 0.5507], ["O", 0.8188, 0.7352, 0.9094], ["O", 0.1989, 0.0254, 0.95], ["Al", 0.1985, 0.9197, 0.9058], ["O", 0.0577, 0.9386, 0.6365], ["O", 0.3654, 0.8864, 0.9897], ["O", 0.4038, 0.6184, 0.8136], ["O", 0.5633, 0.149, 0.6104], ["O", 0.2819, 0.2657, 0.9168], ["O", 0.6678, 0.3303, 0.7541], ["Al", 0.1695, 0.63, 0.9242], ["O", 0.4682, 0.4182, 0.4682], ["Al", 0.7914, 0.8674, 0.7116], ["O", 0.6857, 0.7469, 0.7233], ["O", 0.1764, 0.656, 0.5396], ["O", 0.2035, 0.8404, 0.6939], ["O", 0.0302, 0.5666, 0.9068], ["O", 0.6283, 0.4017, 0.8361], ["Al", 0.6034, 0.4538, 0.7829], ["O", 0.9709, 0.4216, 0.7317], ["Al", 0.3635, 0.9239, 0.5698], ["O", 0.9167, 0.4693, 0.4626], ["Al", 0.0702, 0.8543, 0.5913], ["Al", 0.6285, 0.5652, 0.5642], ["O", 0.1235, 0.374, 0.6764], ["O", 0.5699, 0.6853, 0.5226], ["O", 0.0043, 0.5299, 0.8105], ["Al", 0.6848, 0.9559, 0.7939], ["O", 0.1238, 0.7265, 0.6198], ["O", 0.4421, 0.7292, 0.6799], ["Al", 0.409, 0.0537, 0.8548], ["Al", 0.3615, 0.3902, 0.9296], ["Al", 0.5848, 0.0556, 0.7018], ["O", 0.1072, 0.6081, 0.4402], ["O", 0.5293, 0.7894, 0.9487], ["Si", 0.3818, 0.6044, 0.8632], ["Al", 0.4388, 0.9467, 0.7584], ["O", 0.5885, 0.0125, 0.7545], ["O", 0.7734, 0.742, 0.4752], ["Si", 0.8701, 0.8491, 0.9338], ["O", 0.7675, 0.6487, 0.5568], ["Al", 0.7536, 0.7073, 0.7746], ["Al", 0.3725, 0.5153, 0.77], ["O", 0.9758, 0.9039, 0.9039], ["O", 0.8437, 0.3357, 0.8081], ["Al", 0.5176, 0.1122, 0.5609]]}, "definitions": "The barrier for holes is the channel's valence edge less the insulator's, and that for electrons is the insulator's conduction edge less the channel's. By our own rule, the glass's valence edge passes over one filled level for every 20 anions, which in oxides usually puts it 0.2 to 0.7 eV under the highest, and with nitrogen can put it further. Its conduction edge passes over up to as many empty levels that are spread over fewer than ten atoms.", "run_times": ["r²SCAN and HSE06 on the channel's crystal in our DFT code (8 atoms): 40 s on 16 vCPUs (AMD EPYC).", "melt, quench and vibrations of the glass with PET-MAD, 6 runs (125 atoms): 2,697 to 4,099 s each on 4 vCPUs (AMD EPYC).", "r²SCAN relaxation of the glass in our DFT code, 6 runs (125 atoms): 99 to 333 s each on 16 vCPUs (AMD EPYC, Intel Xeon).", "levels of the glass in our DFT code, once with HSE06 and twice with dielectric-dependent PBE0, 6 runs (125 atoms): 133 to 356 s each on 16 vCPUs (AMD EPYC, Intel Xeon).", "melt and quench of the insulator on the channel with PET-MAD, 10 runs (247 atoms): 710 to 1,237 s each on 16 vCPUs (AMD EPYC, Intel Xeon).", "r²SCAN relaxation of the stack in our DFT code, 10 runs (247 atoms): 106 to 240 s each on 16 vCPUs (AMD EPYC)."]}